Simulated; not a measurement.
{"formula": "Ba4Zr3TiO12", "space_group": "I4mm", "property": "surface energy and band edges", "of": {"face": "(1 1 0)", "terminations": ["half a plane of O, with Ba2ZrTiO2 at 1.44 Å beneath it as cut", "half a plane of O, with Ba2Zr2O2 at 1.49 Å beneath it as cut"]}, "method": {"name": "r²SCAN on a slab, with HSE06 for the band edges that are marked so", "program": "dft", "known_error": "In our tests on ten faces, ionisation energies were on average 0.4 eV off in HSE06 and 0.8 in r²SCAN, and up to 1.1 and 1.7 too low (MgO), and seven faces' affinities 0.3 and 0.4 eV off on average, and up to 0.9 and 1.2; the surface energy is untested."}, "notes": ["Those differ slightly, which adds to the error of any difference between the runs, and can by itself fail a check.", "The band edges are the crystal's own, and leave out the face's states in the gap, which either side may hold.", "The cut leaves half of one plane on each side, and a face that ends in a whole plane can have very different values.", "The cut breaks 24.6 Ba–O (2.91 to 2.97 Å), 6.1 Zr–O (2.08 to 2.14 Å) and 2.0 Ti–O (2.01 Å) bonds per nm², for the two new faces together.", "The slab's two sides differ, so its energy and stress are their means, and any pair of numbers is in the order of the terminations.", "The slab is bare and stoichiometric. A learned potential (PET-OMat) chose its cut and starting positions, from which r²SCAN relaxed it, with its middle held. A reconstruction may have been missed.", "The remaining notes are on the crystal's structure and ground state.", "In a wide-gap oxide of Ti, V, Nb, Ta, Mo or W, the gap in r²SCAN is typically 0 to 15% below the measured edge of absorption, by our tests."], "structure": {"cell": {"a": 8.302, "c": 8.323}, "sites": [["Ba", "8c", 0.2495, 0.2495, 0], ["Zr", "2a", 0, 0, 0.2465], ["Zr", "4b", 0, 0.5, 0.2521], ["Ti", "2a", 0, 0, 0.7446], ["O", "2a", 0, 0, -0.0012], ["O", "2a", 0, 0, 0.5141], ["O", "4b", 0, 0.5, 0.0032], ["O", "8d", 0.2421, 0, 0.7533], ["O", "8d", 0.25, 0, 0.2558]], "relaxed_in": "r²SCAN", "starting_structure": "an ordered model of a disordered alloy, made by putting other elements into a structure from the Materials Project or the Crystallography Open Database and relaxing it with the learned potential PET-OMat", "slab": {"atoms": 60, "thickness_A": 17.6, "surface_cell": {"a": 7.2, "b": 7.2, "gamma": 109.3}}}, "values": {"mean_surface_energy_J_per_m2": 1.35, "ionisation_energy_eV": [6.06, 6.27], "electron_affinity_eV": [2.96, 3.17], "ionisation_energy_hse06_eV": [6.74, 6.96], "electron_affinity_hse06_eV": [2.59, 2.81], "filled_surface_states_above_valence_top_eV": 0.31, "mean_tensile_surface_stress_averaged_over_directions_N_per_m": 0.5, "outer_atoms_move_out_from_slab_middle_A": [{"O": -0.38}, {"O": -0.4}]}, "ground_state": {"method": "r²SCAN", "program": "dft", "energy_above_hull_meV_per_atom": 10, "magnetic_order": "none"}, "run_times": {"this_property": ["The learned potential PET-OMat, first guess at the structure, which DFT may not use (20 atoms): 8 s on 4 vCPUs (AMD EPYC).", "The learned potential PET-OMat, screening and relaxations of candidate slabs, 5 runs (at most 128 atoms): from 66 s (1 face) to 6.8 min (13 faces) on 16 vCPUs (AMD EPYC), summing to 13 min.", "r²SCAN single point, 18 runs: from 16 s (40 atoms, 9 k-points, cell with vacuum) to 8.3 min (120 atoms, 40 k-points, cell with vacuum) on 16 vCPUs (AMD EPYC), summing to 24 min.", "r²SCAN single point, 6 runs: from 11 s (20 atoms, 45 k-points) to 26 s (20 atoms, 48 k-points) on 4 vCPUs (AMD EPYC), summing to 93 s.", "r²SCAN relaxation in a fixed cell, 4 runs (cell with vacuum): from 33 s (40 atoms, 9 k-points, 7 steps) to 74 s (100 atoms, 4 k-points, 9 steps) on 16 vCPUs (AMD EPYC), summing to 3.5 min.", "r²SCAN single point with band energies, 2 runs (9 k-points, cell with vacuum): 47 s (60 atoms, bands at 20 k-points) and 1.9 min (100 atoms, bands at 16 k-points) on 16 vCPUs (AMD EPYC).", "r²SCAN single point with band energies (20 atoms, 3×3×3 k-mesh, bands at 1 k-point): 9 s on 4 vCPUs (AMD EPYC).", "HSE06 single point with band energies (20 atoms, 3×3×3 k-mesh, bands at 1 k-point): 34 s on 16 vCPUs (AMD EPYC).", "HSE06 single point, 2 runs (4 k-points, cell with vacuum): 7.6 min (40 atoms) and 16 min (60 atoms) on 16 vCPUs (AMD EPYC).", "r²SCAN single point, 2 runs (100 atoms, cell with vacuum): 1.7 min (9 k-points) and 5.8 min (49 k-points) on 16 vCPUs (AMD EPYC).", "Together these used 20 vCPU-hours.", "These runs were for 7 cuts of its faces together."]}}